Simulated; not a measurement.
{"formula": "HfZn2", "space_group": "Fd-3m", "property": "sound speeds, the Debye temperature, and rough estimates of the thermal conductivity", "method": {"name": "Christoffel's equation for sound, starting from the crystal as relaxed in vdW-DF3-opt2", "program": "VASP 6.6.1", "run_in": "vdW-DF3-opt2", "by_quantity": ["Debye temperature, longitudinal speed of sound, transverse speed of sound: vdW-DF3-opt2, from the elastic constants"], "in_general": "The elastic constants, from strained cells in the ground state's own method, give the speeds and the Debye temperature. Cahill's model gives the conductivity of a glass, and Slack's formula a rough one for the crystal, with no scattering calculated and the anharmonicity guessed from Poisson's ratio. In our test on 51 measured crystals, with r²SCAN's elastic constants, Slack's was typically off by a factor of 2.6, either way. The ground state's own program gives the stresses. Our own scripts fit the elastic constants to them, and apply the published formulas."}, "values": {"longitudinal_sound_speed_of_a_polycrystal_in_km/s": 4.34, "shear_sound_speed_of_a_polycrystal_in_km/s": 2.38, "Debye_mean_of_the_sound_speeds_in_km/s": 2.66, "highest_sound_speed_in_any_direction_in_km/s": 4.36, "lowest_sound_speed_in_any_direction_in_km/s": 2.34, "acoustic_impedance_of_a_polycrystal_in_MRayl": 46.3, "Debye_temperature_from_the_elastic_constants_in_K": 314, "least_lattice_thermal_conductivity_at_300_K_by_Cahill's_model_in_W/(m_K)": 0.74, "lattice_thermal_conductivity_at_300_K_by_Slack's_formula_in_W/(m_K)": null}, "structure": {"origin_choice": 2, "cell": {"a": 7.275}, "sites": [["Hf", "8a", 0.125, 0.125, 0.125], ["Zn", "16d", 0.5, 0.5, 0.5]], "relaxed_in": "vdW-DF3-opt2", "starting_structure": "a measured one from the Crystallography Open Database"}, "notes_on_the_results": {"notes": ["Sound, from the elastic constants by VASP's vdW-DF3-opt2: in a polycrystal 4.34 km/s lengthwise and 2.38 in shear, from a bulk modulus of 120 GPa, a shear modulus of 60.7 GPa and a density of 10.67 g/cm³. Its acoustic impedance is 46.3 MRayl.", "The three waves' speeds in km/s are 4.31, 2.41 and 2.41 along a. Over all directions they range from 2.34 to 4.36.", "Debye temperature: 314 K, from a mean speed of 2.66 km/s, which is over the single crystal's directions and weights the slowest waves most.", "Cahill's model gives 0.74 W/(m K) at 300 K for the conductivity that its lattice would have as a glass, which is roughly the least that it could have.", "In vdW-DF3-opt2 it is a metal, whose electrons carry and scatter heat, so Slack's estimate is left out."]}, "run_times": {"this_calculation": ["The learned potential PET-OMat, finite-difference Hessian to precondition DFT's relaxation, 3 runs (6 atoms): 2 to 13 s each on 4 vCPUs (AMD EPYC), summing to 27 s.", "VASP, vdW-DF3-opt2 relaxation in a fixed cell for the elastic constants, 3 runs (6 atoms, 13×13×13 k-mesh, spin-polarised): from 54 s (1 step) to 14 min (3 steps) on 16 vCPUs, summing to 25 min.", "Together these used 6.7 vCPU-hours."]}}